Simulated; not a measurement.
{"formula": "Ru2Si3", "space_group": "Pbcn", "property": "a calculation that gave no result", "of": "relaxed structure and ground state", "method": {"name": "r²SCAN", "program": "ABINIT 10.8.3", "in_general": "The crystal is relaxed with density functional theory in ABINIT, a plane-wave PAW code, using r²SCAN, a meta-GGA functional, with spin. DFT starts from a learned potential's guess (PET-MAD or PET-OMat) where that lies near the starting structure, and from the starting structure too where the guess goes far. A few collinear magnetic orders are tried wherever a moment survives, and the relaxation keeps the starting symmetry unless such an order lowers it. All this is at 0 K, for perfectly ordered crystals, without zero-point energy, spin–orbit coupling, a Hubbard U or long-range dispersion forces. ABINIT's PAW files are the JTH set, which was made with PBE."}, "notes": ["Its times may leave out other runs that it had begun."], "structure": {"relaxed_in": null, "starting_structure": "a calculated one from the Materials Project", "before_relaxation": {"space_group": "Pbcn", "cell": {"a": 11.091, "b": 8.951, "c": 5.543}, "sites": [["Ru", "4c", 0, 0.0399, 0.25], ["Ru", "4c", 0, 0.5762, 0.25], ["Ru", "8d", 0.2456, 0.1878, 0.2369], ["Si", "8d", 0.0741, 0.2056, 0.9418], ["Si", "8d", 0.1321, 0.3962, 0.3963], ["Si", "8d", 0.1797, 0.0628, 0.5868]]}}, "notes_on_the_results": {"notes": ["Our own script stopped ABINIT's run of band energies, because its log had been silent for 30 minutes. But ABINIT logs only the first k-point of such a run, so it was probably still working. That is listed as an error, though the stop was ours."]}, "run_times": {"this_calculation": ["The learned potential PET-MAD, first guess at the structure, which DFT may not use (40 atoms): 13 s on 4 vCPUs (AMD EPYC).", "ABINIT, r²SCAN single point, 3 runs (40 atoms): from 30 min (54 k-points) to 48 min (64 k-points) on 16 vCPUs (Intel Xeon), summing to 2.0 h.", "The learned potential PET-OMat, finite-difference Hessian to precondition DFT's relaxation (40 atoms): 16 s on 4 vCPUs (AMD EPYC).", "ABINIT, r²SCAN relaxation (40 atoms, 24 k-points, 3 steps): 73 min on 16 vCPUs (AMD EPYC).", "ABINIT, r²SCAN single point with band energies, unfinished (40 atoms, 54 k-points): 57 min on 16 vCPUs (Intel Xeon).", "Together these used 67 vCPU-hours."]}}